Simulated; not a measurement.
{"formula": "MnGeP2", "space_group": "I-42d", "property": "a calculation that gave no result", "of": "the paramagnet's gap, local moment and mass enhancement, from its frontier d bands alone", "method": {"name": "DMFT on the frontier bands, starting from the crystal as relaxed in r²SCAN", "program": "Quantum ESPRESSO 7.5", "settings": {"bands": "r2scan", "kelvin": 600}, "in_general": "Dynamical mean-field theory, by quantum Monte Carlo without magnetic order, on only the r²SCAN d bands at the Fermi level, which must stand apart. U and J come from the constrained RPA, raised by 15% (PBEsol's by 30%) where only some d orbitals count. Only density–density terms are kept. Correlations between atoms, spin–orbit coupling and other bands, which may narrow a gap, are left out. Quantum ESPRESSO gives the bands, our DFT code U and J, w2dynamics the impurity's solution, and TRIQS the lattice sums. Our own scripts choose the bands, run the loop, fit the self-energy, and derive gaps, masses and γ."}, "notes": ["Its times may leave out other runs that it had begun."], "structure": {"cell": {"a": 5.578, "c": 10.585}, "sites": [["Mn", "4a", 0, 0, 0], ["Ge", "4b", 0, 0, 0.5], ["P", "8d", 0.2631, 0.25, 0.125]], "relaxed_in": "r²SCAN", "starting_structure": "a calculated one from the Alexandria database"}, "notes_on_the_results": {"notes": ["In r²SCAN without spin, other bands cross Mn's d bands or pass the Fermi level beside them, and this tool doesn't disentangle bands, so neither some of the d orbitals nor all five can be treated alone. Its states at the Fermi level are mostly of four d orbitals. Bands from beneath, largely Mn's other d states, cross or mix with their bands in 1% of the zone, about 0.1 eV below the Fermi level. Bands from above, largely Mn's other d states, cross or mix with their bands in 62% of the zone, about 0.1 eV above the Fermi level. Bands from above, with little of Mn's d character, cross or mix with all five orbitals' bands in 1% of the zone."]}, "run_times": {"this_calculation": ["Quantum ESPRESSO, r²SCAN ground state and orbital-projected bands (8 atoms): 2.8 min on 16 vCPUs (AMD EPYC)."]}}